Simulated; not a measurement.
{"formula": "Ba2NdMoO6", "space_group": "C2/m", "property": "altermagnetism and spin splitting", "method": {"name": "r²SCAN+U (U = 2.7 eV on Mo)", "program": "our DFT code", "known_error": "Its classing of a given order agreed with a second analysis for all 137 antiferromagnets in our tests, so it is as sure as the calculated order and structure."}, "notes": ["These values belong to the calculated collinear order, which may well not be the real one, and another order would have others.", "In the calculated order, spins are opposed in half of the Mo–Mo pairs at 6.01 Å and in half at 6.05 Å. The real crystal's pattern can be another.", "The class leaves out the moments of the 4f electrons that are held in the core, and so holds only while those have no order of their own.", "The remaining notes are on the crystal's structure and ground state.", "A measured crystal that otherwise matches it is reported with a distortion to a lower symmetry, which the calculated one lacks.", "Nd is calculated as trivalent, with its 4f electrons held in the core, so their moment and levels are left out. Its PAW file is pslibrary's, regenerated with an added f projector that was set by agreement with VASP.", "The gap in r²SCAN+U may be too narrow, but a U on Mo or W can also open a gap in a crystal that is really a metal.", "r²SCAN+U can choose the wrong magnetic order, or give one to a crystal that really has none.", "A U can give moments to a compound with one d electron that really has none, as it does the metal SrVO₃, and VO₂, whose ions really pair.", "With a U, an order of the d orbitals can distort a crystal far more than it really does."], "structure": {"cell": {"a": 10.367, "b": 6.083, "c": 6.123, "beta": 125.72}, "sites": [["Ba", "4i", 0.248, 0, 0.7407], ["Nd", "2a", 0, 0, 0], ["Mo", "2d", 0, 0.5, 0.5], ["O", "4i", 0.2771, 0, 0.217], ["O", "8j", 0.0331, 0.266, 0.3028]], "relaxed_in": "r²SCAN+U (U = 2.7 eV on Mo)", "starting_structure": "a calculated one from the Materials Project"}, "values": {"is_altermagnet_without_4f_moments": false, "largest_spin_moment_within_a_sphere_without_4f_moments_μB": 0.52}, "ground_state": {"method": "r²SCAN+U", "program": "our DFT code", "energy_above_hull_meV_per_atom": 4, "magnetic_order_without_4f_moments": "antiferromagnetic"}, "notes_on_the_results": {"notes": ["It isn't an altermagnet, since a translation takes one spin's atoms to the other's, which makes the two spins' bands the same at every k-point. None of the orders that were searched is one.", "The remaining notes are on the crystal's structure and ground state.", "The crystal's relaxation began in space group Fm-3m with 10 atoms in the primitive cell, and didn't keep that symmetry."]}}